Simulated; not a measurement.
{"formula": "MgPb2As2", "space_group": "Cmc2_1", "property": "relaxed structure and formation energy", "method": {"name": "r²SCAN+rVV10", "program": "dft"}, "notes": ["The hull is built from a list of measured and predicted phases of these elements, in the same method. Most of those were relaxed by a learned potential and then loosely by DFT, which in a few left the potential's cell as it was.", "Without spin–orbit coupling, which lowers free atoms of Tl, Pb, Bi and Po, the cohesive energy is too high.", "A label such as Pb1 counts that element's sites, in the structure's order.", "The formation energy is relative to hcp Mg, fcc Pb and grey As.", "Our list of phases has no other structure of this formula, so none was compared.", "Without spin–orbit coupling, the gap in r²SCAN+rVV10 of a compound of Pb, Bi or Po can be far wider than the real one, as it is in PbTe and Bi₂Te₃.", "With spin–orbit coupling a gap in r²SCAN+rVV10 is usually too narrow, so it needn't be nearer the real one than the gap without."], "caution": "Some of these results are doubtful; see the notes after them.", "values": {"formation_energy_eV_per_atom": -0.275, "energy_above_hull_meV_per_atom": 55, "cohesive_energy_eV_per_atom": 3.1, "band_gap_eV": 0.24, "gap_is_direct": false, "least_direct_gap_eV": 0.51, "density_g_per_cm3": 7.21, "volume_Å3_per_atom": 27.13, "magnetic_order": "none", "formation_energy_with_spin_orbit_eV_per_atom": -0.231, "band_gap_with_spin_orbit_eV": 0.0, "states_at_fermi_level_with_spin_orbit_per_eV_per_atom": null, "dimensions_of_bonding": 3, "is_polar": true, "nearest_neighbours_Å": {"Mg–As": 2.61, "Pb–As": 2.87}, "neighbours": {"Mg": "4 As (1 at 2.61, 1 at 2.62 and 2 at 2.67 Å) and 2 Pb at 3.49 Å [MgAs₄ tetrahedron, angles 106 to 112°]", "Pb1": "5 As (2 at 3.03, 1 at 3.12 and 2 at 3.14 Å) and 1 Pb at 3.32 Å", "Pb2": "3 As (2 at 2.87 and 1 at 2.91 Å), 1 Pb at 3.32 Å and 2 Mg at 3.49 Å", "As1": "2 Mg at 2.61 and 2.62 Å and 4 Pb (2 at 2.87 and 2 at 3.14 Å)", "As2": "2 Mg at 2.67 Å and 4 Pb (1 at 2.91, 2 at 3.03 and 1 at 3.12 Å)"}, "lowest_mixture_of_other_formulas": [{"formula": "Pb3As2", "space_group": "R-3m", "share_of_atoms": 0.667, "formation_energy_eV_per_atom": -0.105, "structure_is_from": "Alexandria"}, {"formula": "Mg3As2", "space_group": "Ia-3", "share_of_atoms": 0.333, "formation_energy_eV_per_atom": -0.78, "structure_is_from": "the Materials Project"}], "energy_above_that_mixture_meV_per_atom": 55}, "structure": {"cell": {"a": 4.261, "b": 14.997, "c": 8.491}, "sites": [["Mg", "4a", 0, 0.097, 0], ["Pb", "4a", 0, 0.3224, 0.1834], ["Pb", "4a", 0, 0.4125, 0.8258], ["As", "4a", 0, 0.0255, 0.719], ["As", "4a", 0, 0.2988, 0.5485]], "relaxed_in": "r²SCAN+rVV10", "before_relaxation": {"source": "a calculated one from the Open Quantum Materials Database", "space_group": "Cmc2_1", "cell": {"a": 4.411, "b": 16.347, "c": 7.625}, "sites": [["Mg", "4a", 0, 0.0961, 0], ["Pb", "4a", 0, 0.3083, 0.187], ["Pb", "4a", 0, 0.454, 0.8328], ["As", "4a", 0, 0.053, 0.6608], ["As", "4a", 0, 0.3161, 0.5772]]}}, "notes_on_the_results": {"notes": ["DFT reaches this structure both by itself and after a learned potential has taken the relaxation's first steps. No distortion of lower symmetry was looked for, except any that an order of spins or orbitals brings, so the crystal may be unstable against one.", "The values with spin–orbit coupling rest on a further run, with no atom moved. All the others leave it out. In our tests on four compounds of Pb, formation energies lay 0.12 eV per atom below measured enthalpies on average without the coupling, and 0.03 below with it. Its states at the Fermi level have no value with spin–orbit coupling, since the mesh of k-points doesn't resolve so few.", "With a gap as narrow as this crystal's, r²SCAN+rVV10 can put the wrong valley lowest, as it does in Ge.", "The crystal's relaxation moved far from the starting structure.", "Through its 4 As, Mg shares edges with 5 Pb, and corners with 4 Mg (Mg–As–Mg 106 to 160°) and 6 Pb. Through its 5 As, Pb1 shares edges with 3 Mg and 3 Pb, and corners with 4 Mg and 9 Pb (Pb–As–Pb 93 to 165°). Through its 3 As, Pb2 shares edges with 2 Mg and 1 Pb, and corners with 2 Mg and 7 Pb (Pb–As–Pb 93 to 165°).", "No moments survive from a start with parallel spins.", "The band gap is indirect, from a point near k = (0.07, 1, 0.17) to a point near k = (0.46, 1, 0). The least direct gap lies at a point near k = (0.3, 0, 0). Here k is in the reciprocal axes of the conventional cell.", "With spin–orbit coupling it has no gap, as the valence and conduction bands overlap by at least 0.04 eV."], "on_the_method": {"known_error": "On compounds with a large volume per atom in our tests, it missed measured formation enthalpies by 0.06 eV per atom and volumes by 1.7% on average. Its competing phases and elements may have used any of our builds. Put on one zero, their energies agreed within 0.13 meV per atom in nine of ten, but about one magnetic run in fifty ended in another state."}}, "run_times": {"relaxation_and_ground_state": ["The learned potential PET-MAD, first guess at the structure, which DFT may not use (10 atoms): 11 s on 4 vCPUs (Intel Xeon).", "r²SCAN+rVV10 single point, 6 runs (10 atoms): from 11 s (48 k-points, light settings) to 34 s (45 k-points, spin-polarised) on 4 vCPUs (Intel Xeon), summing to 2.1 min.", "r²SCAN+rVV10 relaxation (10 atoms, 80 k-points, 7 steps): 16 s on 16 vCPUs (Intel Xeon).", "r²SCAN+rVV10 relaxation, 2 runs (10 atoms): 22 s (40 k-points, 2 steps) and 53 s (45 k-points, 8 steps) on 4 vCPUs (Intel Xeon).", "r²SCAN+rVV10 single point with band energies, 2 runs (10 atoms, 96 k-points): 5 s (bands at 54 k-points) and 18 s (bands at 99 k-points) on 16 vCPUs.", "r²SCAN+rVV10 single point with band energies (10 atoms, 96 k-points, bands at 18 k-points): 26 s on 4 vCPUs (Intel Xeon).", "r²SCAN+rVV10+SOC single point with band energies (10 atoms, 48 k-points, bands at 14 k-points): 26 s on 16 vCPUs (Intel Xeon).", "r²SCAN+rVV10+SOC single point with density of states (10 atoms, 80 k-points, 640-point k-mesh for the density of states): 3.9 min on 16 vCPUs (Intel Xeon).", "Together these used 96 vCPU-minutes."]}}